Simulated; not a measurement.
{"formula": "K5HBr4", "space_group": "I4/mmm", "property": "spin–orbit splittings at the band edges", "method": {"name": "r²SCAN with spin–orbit coupling", "program": "dft", "known_error": "In our tests on 11 semiconductors with no atom heavier than tellurium, r²SCAN's split-off energies were typically 5% under the measured ones (in Carrier and Wei, arXiv:cond-mat/0403409), while its gaps are usually too narrow, and its spin splittings have had only one test against measurement (Sakano et al., arXiv:1205.3005)."}, "notes": ["The bands, and so the gap, were made self-consistent with spin–orbit coupling, with no atom moved.", "The crystal has an inversion, which with time reversal keeps every level twofold, so no band's spins are split.", "Coordinates of k are in the reciprocal axes of the conventional cell.", "The remaining notes are on the crystal's structure and ground state.", "The gap in r²SCAN+rVV10 is typically 20 to 30% too narrow, by our tests."], "structure": {"cell": {"a": 4.572, "c": 31.931}, "sites": [["K", "2a", 0, 0, 0], ["K", "4e", 0, 0, 0.2001], ["K", "4e", 0, 0, 0.4073], ["H", "2b", 0, 0, 0.5], ["Br", "4e", 0, 0, 0.0987], ["Br", "4e", 0, 0, 0.3027]], "relaxed_in": "r²SCAN+rVV10", "starting_structure": "a calculated one from the Alexandria database"}, "values": {"r²SCAN_gap_without_the_coupling_eV": 3.82, "r²SCAN_gap_with_the_coupling_eV": 3.82, "valence_top_at": "zone-boundary point k = (0.5, 0.5, 0)", "conduction_bottom_at": "zone-boundary point k = (0, 0, 1)", "valence_spin_splitting_meV": 0, "valence_spin_splitting_coefficient_α_eV_Å": 0, "conduction_spin_splitting_meV": 0, "conduction_spin_splitting_coefficient_α_eV_Å": 0}, "ground_state": {"method": "r²SCAN+rVV10", "program": "dft", "energy_above_hull_meV_per_atom": 27, "magnetic_order": "none"}, "notes_on_the_results": {"notes": ["Without the coupling, neither edge is a threefold level that lies clear of the other bands, so no split-off energy is given."]}, "run_times": {"this_property": ["r²SCAN single point, 2 runs (10 atoms): 6 s (25 k-points) and 13 s (128 k-points) on 4 vCPUs (Intel Xeon).", "r²SCAN single point with band energies, 3 runs (10 atoms, 25 k-points): from 14 s (bands at 11 k-points) to 21 s (bands at 40 k-points) on 4 vCPUs (Intel Xeon), summing to 50 s.", "r²SCAN+SOC single point with band energies (10 atoms, 25 k-points, with a search for the band edges over many further k-points): 9 s on 16 vCPUs (Intel Xeon).", "Together these used 7.0 vCPU-minutes."]}}